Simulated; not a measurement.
{"formula": "ZnGeSb2", "space_group": "I-42d", "property": "dielectric response", "method": {"name": "r²SCAN perturbation theory for the field, and r²SCAN+rVV10 finite displacements for the vibrations, at 0 K", "program": "dft", "known_error": "In our tests against measurements, in r²SCAN, electronic permittivities were typically 5% off (81 crystals)."}, "notes": ["The remaining notes are on the crystal's structure and ground state.", "With spin–orbit coupling a gap in r²SCAN+rVV10 is usually too narrow, so it needn't be nearer the real one than the gap without."], "caution": "Some of these results are doubtful; see the notes after them.", "values": {"static_permittivity": null, "electronic_permittivity": null, "ionic_permittivity": null, "refractive_index": null, "principal_refractive_indices": null, "birefringence": null, "reflectance_below_the_gap": null, "electronic_polarisability_Å3_per_formula_unit": null, "static_permittivity_tensor": null, "electronic_permittivity_tensor": null, "born_charges_e": null, "infrared_active_frequencies_cm-1": null, "permittivity_that_each_adds": null, "other_optical_frequencies_cm-1": null, "highest_polar_longitudinal_frequency_cm-1": null}, "structure": {"cell": {"a": 6.089, "c": 12.104}, "sites": [["Zn", "4a", 0, 0, 0], ["Ge", "4b", 0, 0, 0.5], ["Sb", "8d", 0.2455, 0.25, 0.125]], "relaxed_in": "r²SCAN+rVV10", "starting_structure": "a calculated one, made by putting other elements into a structure from the Materials Project or the Crystallography Open Database and relaxing it with the learned potential PET-OMat"}, "ground_state": {"method": "r²SCAN+rVV10", "program": "dft", "energy_above_hull_meV_per_atom": 15, "magnetic_order": "none"}, "notes_on_the_results": {"notes": ["The numbers that follow are only as calculated, and are too unsure to count as results. In r²SCAN+rVV10 the least direct gap is only 0.23 eV, under our limit of 0.3 eV, below which the response to a field may not be converged.", "Electronic permittivity ε∞, with the ions held: 18.11 in the plane of a and b and 18.89 along c, with a mean of 18.37. Well below the gap and above the vibrations, the mean gives a refractive index of 4.286, and the birefringence is 0.091, with the higher index for a field along c. The least direct gap is only 0.23 eV in r²SCAN, whose gaps are usually too narrow, so the electronic permittivity and the figures that follow from it may be too large. In our tests r²SCAN's ε∞ was 7% above measurement in GaAs, but 29% in Cu₂O, whose band edge has d states.", "Born charges in e, as means over directions: Zn +1.42, Ge +0.92, Sb −1.17 (principal values −1.79, −1.08 and −0.65).", "Static permittivity, with the ions free and the cell held: 18.8 in the plane of a and b and 19.6 along c, with a mean of 19.0. Of the 0.67 that the ions add to the mean permittivity, 0.22 comes from the vibration at 231 cm⁻¹ (kinetic energy 62% Ge and 33% Sb), 0.12 from that at 200 cm⁻¹ (57% Zn and 41% Sb) and 0.12 from that at 206 cm⁻¹ (48% Sb and 46% Zn). The polar vibrations' mean frequency, weighted by what each adds and taken over inverse squares, is 208 cm⁻¹. That leaves out those under 170 cm⁻¹, which together add under 0.01.", "Optical vibrations at Γ, without the longitudinal shift, in cm⁻¹: 52* (×2), 78* (×2), 78*, 81, 141, 141, 159, 170* (×2), 192, 200* (×2), 206*, 217, 218* (×2), 224*, 231* (×2). Those marked * are infrared-active. The lowest optical vibration's kinetic energy is 59% Sb, 28% Zn and 13% Ge, and the highest one's 62% Ge and 33% Sb. With the field that a long polar wave brings, the highest frequency in any direction is 233 cm⁻¹.", "Spin–orbit coupling closes the gap in r²SCAN+rVV10, so these values, which leave it out, may be far off.", "The remaining notes are on the crystal's structure and ground state.", "In r²SCAN+rVV10, a gap as narrow as this crystal's is often half the real one, or less."]}, "run_times": {"this_property": ["r²SCAN+rVV10 finite-difference Γ-point phonons with their ground state (8 atoms, 200 k-points): 67 s on 16 vCPUs (AMD EPYC).", "r²SCAN DFPT permittivity and Born charges with their ground state (8 atoms, 200 k-points, further k-points of its own for the field's response): 97 s on 16 vCPUs (AMD EPYC).", "Together these used 44 vCPU-minutes."]}}